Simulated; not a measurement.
{"formula": "K2LaNb5O15", "space_group": "P4/mbm", "property": "electric field gradients and quadrupole couplings", "method": {"name": "r²SCAN", "program": "dft", "known_error": "In our tests on 74 crystals, 83 quadrupole couplings of various elements lay typically 10% from the measured ones, and within 25% four times in five, though small ones can be far off."}, "notes": ["The gradients are for atoms at rest. Vzz is the tensor's principal value of largest size. A coupling is the size of eQVzz/h, for the isotope's tabulated quadrupole moment Q (Stone, IAEA, INDC(NDS)-0833, 2021). A site's number counts its element's sites in the structure's order.", "The remaining notes are on the crystal's structure and ground state.", "The gap in r²SCAN is typically 20 to 30% too narrow, by our tests."], "caution": "Some of these results are doubtful; see the notes after them.", "values": {"sites": {"K": {"Vzz_1e21_V_per_m2": 1.58, "asymmetry": 0.51, "isotope": "39K", "quadrupole_coupling_size_MHz": 2.31, "highest_NQR_line_MHz": 1.2}, "La": {"Vzz_1e21_V_per_m2": 1.08, "asymmetry": 0.0, "isotope": "139La", "quadrupole_coupling_size_MHz": 5.39, "highest_NQR_line_MHz": 1.15}, "Nb1": {"Vzz_1e21_V_per_m2": -5.29, "asymmetry": 0.09, "Vzz_axis": "along c (towards a neighbouring O)", "isotope": "93Nb", "quadrupole_coupling_size_MHz": 40.9, "highest_NQR_line_MHz": 6.81}, "Nb2": {"Vzz_1e21_V_per_m2": -1.44, "asymmetry": 0.25, "Vzz_axis": "at right angles to c", "isotope": "93Nb", "quadrupole_coupling_size_MHz": 11.2, "highest_NQR_line_MHz": 1.85}, "O1": {"Vzz_1e21_V_per_m2": -0.74, "asymmetry": 0.0, "isotope": "17O", "quadrupole_coupling_size_MHz": 0.457, "highest_NQR_line_MHz": 0.137}, "O2": {"Vzz_1e21_V_per_m2": 0.8, "asymmetry": 0.93, "isotope": "17O", "quadrupole_coupling_size_MHz": 0.497, "highest_NQR_line_MHz": 0.133}, "O3": {"Vzz_1e21_V_per_m2": 2.23, "asymmetry": 0.67, "isotope": "17O", "quadrupole_coupling_size_MHz": 1.38, "highest_NQR_line_MHz": 0.386}, "O4": {"Vzz_1e21_V_per_m2": 1.14, "asymmetry": 0.42, "isotope": "17O", "quadrupole_coupling_size_MHz": 0.703, "highest_NQR_line_MHz": 0.204}, "O5": {"Vzz_1e21_V_per_m2": 1.98, "asymmetry": 0.13, "isotope": "17O", "quadrupole_coupling_size_MHz": 1.23, "highest_NQR_line_MHz": 0.366}}}, "structure": {"cell": {"a": 12.624, "c": 3.919}, "sites": [["K", "4g", 0.1709, 0.6709, 0], ["La", "2a", 0, 0, 0], ["Nb", "2c", 0, 0.5, 0.5], ["Nb", "8j", 0.0762, 0.2146, 0.5], ["O", "2d", 0, 0.5, 0], ["O", "4h", 0.2839, 0.7839, 0.5], ["O", "8i", 0.0789, 0.1936, 0], ["O", "8j", 0.0016, 0.6571, 0.5], ["O", "8j", 0.0606, 0.8664, 0.5]], "relaxed_in": "r²SCAN", "starting_structure": "a calculated one from the Materials Project"}, "ground_state": {"method": "r²SCAN", "program": "dft", "energy_above_hull_meV_per_atom": 0, "magnetic_order": "none"}, "notes_on_the_results": {"notes": ["By Löwdin's projections, Nb1's d orbitals hold 2.99 electrons, and dxy + dx²−y² − (dxz + dyz)/2 − dz² is −0.05, with z along the axis of Vzz; Nb2's d orbitals hold 3.00 electrons, and dxy + dx²−y² − (dxz + dyz)/2 − dz² is −0.01, with z along the axis of Vzz. These counts move charge from anions to cations, so they compare only between sites with like neighbours, and to about 0.03 electron. A positive imbalance makes Vzz more positive, but uneven p orbitals, which aren't counted, often outweigh it.", "Where the asymmetry is near 1, Vzz's sign and axis say little."]}, "run_times": {"this_property": ["r²SCAN single point with electric field gradients (46 atoms, 90 k-points): 17 s on 16 vCPUs (AMD EPYC).", "r²SCAN single point (46 atoms, 90 k-points): 38 s on 16 vCPUs (AMD EPYC).", "Together these used 15 vCPU-minutes."]}}